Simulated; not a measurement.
{"material": "amorphous Ga₀.₉Y₀.₁O₁.₅ on 4H-SiC", "family": "amorphous insulators on GaN and silicon carbide", "design": {"channel": "4H-SiC", "host": "Ga", "guest": "Y", "share": 0.1, "nitrogen": 0}, "what": "one periodic stack of amorphous Ga₀.₉Y₀.₁O₁.₅ and 4H-SiC(0001), with two interfaces", "formula": "Ga40Y4C120H24O78Si120", "method": "Quenched from the melt with the learned potential PET-MAD, and partly relaxed in r²SCAN with the channel's inner planes held. The barriers use this stack's line-up, HSE06 edges for the channel, and dielectric-dependent PBE0 edges for the vibrating glass. The channel is two mirrored halves, whose backs are capped with hydrogen and face each other across a gap.", "check_against_measurements": {"summary": "Barriers for holes were compared with 18 photoemission values from three groups, mostly of simple oxides on GaN. A change of insulator within one group's values was 0.63 eV off, against 1.03 eV for predicting no change, but among the metal oxides alone it was hardly better than predicting no change. Barriers for electrons failed the same check (1.6 eV off, no better than no change), and oxynitrides, the interface's own dipole and the other properties are unchecked.", "properties": {"barrier for holes": {"bar": "missed, with an error in a change of 0.63 eV, where 0.5 was allowed and predicting no change gives 1.03", "least_change_taken_as_resolved": "0.65 eV"}}, "failed": {"barrier for electrons": "an error in a change of 1.63 eV, against a bar of 0.50 and 1.60 for predicting no change"}}, "caveats": ["The hybrid's gaps of these glasses can miss those of real films by about 2 eV either way. Silica's is 9.9 eV against a measured 8.9 (Afanas'ev and Stesmans, 2000), and MgO's barriers on GaN are 2.3 eV for holes and 0.1 for electrons, against a measured 1.2 and 2.8 (Supardan and colleagues, 2019)."], "caution": "Some of these results are doubtful; see the notes after them.", "quench_ps": 13.8, "barriers_ev": {"electrons": -0.899, "holes": 2.632}, "r2scan_gap_at_one_k_point_ev": 1.771, "largest_force_left_ev_angstrom": 0.061, "structure_from_learned_potential": {"lattice_angstrom": [[9.228, 5.328, 0.0], [-9.228, 5.328, 0.0], [0.0, 0.0, 44.763]], "sites_fractional": [["Si", 0.9994, 0.4996, 0.6135], ["Si", 0.1633, 0.8341, 0.6115], ["Si", 0.9966, 0.0038, 0.6133], ["Si", 0.1696, 0.3342, 0.6127], ["Si", 0.3282, 0.664, 0.6118], ["Si", 0.3313, 0.1683, 0.6119], ["Si", 0.501, 0.503, 0.6115], ["Si", 0.6679, 0.8376, 0.6112], ["Si", 0.4984, 0.9984, 0.6117], ["Si", 0.6664, 0.3333, 0.6122], ["Si", 0.83, 0.6648, 0.6125], ["Si", 0.8307, 0.1688, 0.6121], ["C", 0.163, 0.6664, 0.5984], ["C", 0.3315, 0.0011, 0.598], ["C", 0.1656, 0.1675, 0.5984], ["C", 0.3329, 0.4999, 0.5979], ["C", 0.4964, 0.8313, 0.5979], ["C", 0.4997, 0.3343, 0.5985], ["C", 0.6668, 0.6683, 0.5977], ["C", 0.8336, 0.0049, 0.5977], ["C", 0.6651, 0.1668, 0.5981], ["C", 0.8338, 0.4996, 0.5983], ["C", 0.9964, 0.835, 0.5991], ["C", 0.0013, 0.3345, 0.5992], ["Si", 0.1657, 0.6664, 0.5561], ["Si", 0.3329, 0.0002, 0.5559], ["Si", 0.1663, 0.1668, 0.5561], ["Si", 0.3333, 0.4999, 0.5559], ["Si", 0.4991, 0.8327, 0.5559], ["Si", 0.5, 0.3334, 0.5561], ["Si", 0.6667, 0.6668, 0.5559], ["Si", 0.8336, 0.0012, 0.5559], ["Si", 0.6665, 0.1667, 0.5559], ["Si", 0.8337, 0.5, 0.5562], ["Si", 0.999, 0.8337, 0.5564], ["Si", 0.0004, 0.3336, 0.5564], ["C", 0.1667, 0.5, 0.542], ["C", 0.3333, 0.8333, 0.542], ["C", 0.1667, 1.0, 0.542], ["C", 0.3333, 0.3333, 0.542], ["C", 0.5, 0.6667, 0.542], ["C", 0.5, 0.1667, 0.542], ["C", 0.6667, 0.5, 0.542], ["C", 0.8333, 0.8333, 0.542], ["C", 0.6667, 1.0, 0.542], ["C", 0.8333, 0.3333, 0.542], ["C", 0.0, 0.6667, 0.542], ["C", 0.0, 0.1667, 0.542], ["Si", 0.1667, 0.5, 0.4997], ["Si", 0.3333, 0.8333, 0.4997], ["Si", 0.1667, 1.0, 0.4997], ["Si", 0.3333, 0.3333, 0.4997], ["Si", 0.5, 0.6667, 0.4997], ["Si", 0.5, 0.1667, 0.4997], ["Si", 0.6667, 0.5, 0.4997], ["Si", 0.8333, 0.8333, 0.4997], ["Si", 0.6667, 1.0, 0.4997], ["Si", 0.8333, 0.3333, 0.4997], ["Si", 0.0, 0.6667, 0.4997], ["Si", 0.0, 0.1667, 0.4997], ["C", 0.1667, 0.6667, 0.4856], ["C", 0.3333, 0.0, 0.4856], ["C", 0.1667, 0.1667, 0.4856], ["C", 0.3333, 0.5, 0.4856], ["C", 0.5, 0.8333, 0.4856], ["C", 0.5, 0.3333, 0.4856], ["C", 0.6667, 0.6667, 0.4856], ["C", 0.8333, 0.0, 0.4856], ["C", 0.6667, 0.1667, 0.4856], ["C", 0.8333, 0.5, 0.4856], ["C", 0.0, 0.8333, 0.4856], ["C", 0.0, 0.3333, 0.4856], ["Si", 0.1667, 0.6667, 0.4434], ["Si", 0.3333, 0.0, 0.4434], ["Si", 0.1667, 0.1667, 0.4434], ["Si", 0.3333, 0.5, 0.4434], ["Si", 0.5, 0.8333, 0.4434], ["Si", 0.5, 0.3333, 0.4434], ["Si", 0.6667, 0.6667, 0.4434], ["Si", 0.8333, 0.0, 0.4434], ["Si", 0.6667, 0.1667, 0.4434], ["Si", 0.8333, 0.5, 0.4434], ["Si", 0.0, 0.8333, 0.4434], ["Si", 0.0, 0.3333, 0.4434], ["C", 1.0, 0.5, 0.4295], ["C", 0.1667, 0.8333, 0.4295], ["C", 0.0, 0.0, 0.4295], ["C", 0.1667, 0.3333, 0.4295], ["C", 0.3333, 0.6667, 0.4295], ["C", 0.3333, 0.1667, 0.4295], ["C", 0.5, 0.5, 0.4295], ["C", 0.6667, 0.8333, 0.4295], ["C", 0.5, 1.0, 0.4295], ["C", 0.6667, 0.3333, 0.4295], ["C", 0.8333, 0.6667, 0.4295], ["C", 0.8333, 0.1667, 0.4295], ["Si", 1.0, 0.5, 0.3872], ["Si", 0.1667, 0.8333, 0.3872], ["Si", 0.0, 0.0, 0.3872], ["Si", 0.1667, 0.3333, 0.3872], ["Si", 0.3333, 0.6667, 0.3872], ["Si", 0.3333, 0.1667, 0.3872], ["Si", 0.5, 0.5, 0.3872], ["Si", 0.6667, 0.8333, 0.3872], ["Si", 0.5, 1.0, 0.3872], ["Si", 0.6667, 0.3333, 0.3872], ["Si", 0.8333, 0.6667, 0.3872], ["Si", 0.8333, 0.1667, 0.3872], ["C", 0.1667, 0.6667, 0.3731], ["C", 0.3333, 0.0, 0.3731], ["C", 0.1667, 0.1667, 0.3731], ["C", 0.3333, 0.5, 0.3731], ["C", 0.5, 0.8333, 0.3731], ["C", 0.5, 0.3333, 0.3731], ["C", 0.6667, 0.6667, 0.3731], ["C", 0.8333, 0.0, 0.3731], ["C", 0.6667, 0.1667, 0.3731], ["C", 0.8333, 0.5, 0.3731], ["C", 0.0, 0.8333, 0.3731], ["C", 0.0, 0.3333, 0.3731], ["H", 0.1667, 0.6667, 0.3492], ["H", 0.3333, 0.0, 0.3492], ["H", 0.1667, 0.1667, 0.3492], ["H", 0.3333, 0.5, 0.3492], ["H", 0.5, 0.8333, 0.3492], ["H", 0.5, 0.3333, 0.3492], ["H", 0.6667, 0.6667, 0.3492], ["H", 0.8333, 0.0, 0.3492], ["H", 0.6667, 0.1667, 0.3492], ["H", 0.8333, 0.5, 0.3492], ["H", 0.0, 0.8333, 0.3492], ["H", 0.0, 0.3333, 0.3492], ["Si", 0.998, 0.5001, 0.9987], ["Si", 0.1652, 0.8404, 0.9992], ["Si", 0.998, 0.0034, 0.0016], ["Si", 0.165, 0.3373, 0.0012], ["Si", 0.3352, 0.6708, 0.9993], ["Si", 0.3309, 0.1711, 0.0008], ["Si", 0.4949, 0.4998, 0.9996], ["Si", 0.6648, 0.8381, 0.9991], ["Si", 0.4969, 0.0024, 0.9996], ["Si", 0.6634, 0.3342, 0.9994], ["Si", 0.8333, 0.6724, 0.9988], ["Si", 0.8323, 0.1705, 0.9999], ["C", 0.1663, 0.6709, 0.0123], ["C", 0.3322, 0.0042, 0.014], ["C", 0.1653, 0.1702, 0.0148], ["C", 0.3315, 0.5035, 0.0144], ["C", 0.4988, 0.8369, 0.0139], ["C", 0.4986, 0.3359, 0.0142], ["C", 0.6633, 0.6687, 0.0127], ["C", 0.8309, 0.0028, 0.0141], ["C", 0.665, 0.1684, 0.0137], ["C", 0.8313, 0.5023, 0.0129], ["C", 0.9992, 0.8367, 0.0146], ["C", 0.998, 0.3349, 0.0145], ["Si", 0.1666, 0.6675, 0.0553], ["Si", 0.3331, 0.0005, 0.0561], ["Si", 0.1665, 0.1672, 0.0567], ["Si", 0.3332, 0.5009, 0.0563], ["Si", 0.4998, 0.8339, 0.056], ["Si", 0.5001, 0.3339, 0.0562], ["Si", 0.666, 0.667, 0.0555], ["Si", 0.8326, 0.0003, 0.0562], ["Si", 0.6664, 0.1669, 0.056], ["Si", 0.833, 0.5005, 0.0554], ["Si", 0.9999, 0.8335, 0.0563], ["Si", 0.9995, 0.3335, 0.0563], ["C", 0.1667, 0.5, 0.0702], ["C", 0.3333, 0.8333, 0.0702], ["C", 0.1667, 1.0, 0.0702], ["C", 0.3333, 0.3333, 0.0702], ["C", 0.5, 0.6667, 0.0702], ["C", 0.5, 0.1667, 0.0702], ["C", 0.6667, 0.5, 0.0702], ["C", 0.8333, 0.8333, 0.0702], ["C", 0.6667, 1.0, 0.0702], ["C", 0.8333, 0.3333, 0.0702], ["C", 0.0, 0.6667, 0.0702], ["C", 0.0, 0.1667, 0.0702], ["Si", 0.1667, 0.5, 0.1125], ["Si", 0.3333, 0.8333, 0.1125], ["Si", 0.1667, 1.0, 0.1125], ["Si", 0.3333, 0.3333, 0.1125], ["Si", 0.5, 0.6667, 0.1125], ["Si", 0.5, 0.1667, 0.1125], ["Si", 0.6667, 0.5, 0.1125], ["Si", 0.8333, 0.8333, 0.1125], ["Si", 0.6667, 1.0, 0.1125], ["Si", 0.8333, 0.3333, 0.1125], ["Si", 0.0, 0.6667, 0.1125], ["Si", 0.0, 0.1667, 0.1125], ["C", 0.1667, 0.6667, 0.1266], ["C", 0.3333, 0.0, 0.1266], ["C", 0.1667, 0.1667, 0.1266], ["C", 0.3333, 0.5, 0.1266], ["C", 0.5, 0.8333, 0.1266], ["C", 0.5, 0.3333, 0.1266], ["C", 0.6667, 0.6667, 0.1266], ["C", 0.8333, 0.0, 0.1266], ["C", 0.6667, 0.1667, 0.1266], ["C", 0.8333, 0.5, 0.1266], ["C", 0.0, 0.8333, 0.1266], ["C", 0.0, 0.3333, 0.1266], ["Si", 0.1667, 0.6667, 0.1688], ["Si", 0.3333, 0.0, 0.1688], ["Si", 0.1667, 0.1667, 0.1688], ["Si", 0.3333, 0.5, 0.1688], ["Si", 0.5, 0.8333, 0.1688], ["Si", 0.5, 0.3333, 0.1688], ["Si", 0.6667, 0.6667, 0.1688], ["Si", 0.8333, 0.0, 0.1688], ["Si", 0.6667, 0.1667, 0.1688], ["Si", 0.8333, 0.5, 0.1688], ["Si", 0.0, 0.8333, 0.1688], ["Si", 0.0, 0.3333, 0.1688], ["C", 1.0, 0.5, 0.1827], ["C", 0.1667, 0.8333, 0.1827], ["C", 0.0, 0.0, 0.1827], ["C", 0.1667, 0.3333, 0.1827], ["C", 0.3333, 0.6667, 0.1827], ["C", 0.3333, 0.1667, 0.1827], ["C", 0.5, 0.5, 0.1827], ["C", 0.6667, 0.8333, 0.1827], ["C", 0.5, 1.0, 0.1827], ["C", 0.6667, 0.3333, 0.1827], ["C", 0.8333, 0.6667, 0.1827], ["C", 0.8333, 0.1667, 0.1827], ["Si", 1.0, 0.5, 0.225], ["Si", 0.1667, 0.8333, 0.225], ["Si", 0.0, 0.0, 0.225], ["Si", 0.1667, 0.3333, 0.225], ["Si", 0.3333, 0.6667, 0.225], ["Si", 0.3333, 0.1667, 0.225], ["Si", 0.5, 0.5, 0.225], ["Si", 0.6667, 0.8333, 0.225], ["Si", 0.5, 1.0, 0.225], ["Si", 0.6667, 0.3333, 0.225], ["Si", 0.8333, 0.6667, 0.225], ["Si", 0.8333, 0.1667, 0.225], ["C", 0.1667, 0.6667, 0.2391], ["C", 0.3333, 0.0, 0.2391], ["C", 0.1667, 0.1667, 0.2391], ["C", 0.3333, 0.5, 0.2391], ["C", 0.5, 0.8333, 0.2391], ["C", 0.5, 0.3333, 0.2391], ["C", 0.6667, 0.6667, 0.2391], ["C", 0.8333, 0.0, 0.2391], ["C", 0.6667, 0.1667, 0.2391], ["C", 0.8333, 0.5, 0.2391], ["C", 0.0, 0.8333, 0.2391], ["C", 0.0, 0.3333, 0.2391], ["H", 0.1667, 0.6667, 0.263], ["H", 0.3333, 0.0, 0.263], ["H", 0.1667, 0.1667, 0.263], ["H", 0.3333, 0.5, 0.263], ["H", 0.5, 0.8333, 0.263], ["H", 0.5, 0.3333, 0.263], ["H", 0.6667, 0.6667, 0.263], ["H", 0.8333, 0.0, 0.263], ["H", 0.6667, 0.1667, 0.263], ["H", 0.8333, 0.5, 0.263], ["H", 0.0, 0.8333, 0.263], ["H", 0.0, 0.3333, 0.263], ["Ga", 0.5405, 0.4519, 0.8205], ["Ga", 0.334, 0.1171, 0.787], ["O", 0.8652, 0.8862, 0.9138], ["O", 0.6779, 0.1829, 0.708], ["Ga", 0.9892, 0.3515, 0.9351], ["Ga", 0.7941, 0.3093, 0.677], ["O", 0.4876, 0.8459, 0.7082], ["O", 0.5894, 0.5077, 0.7519], ["O", 0.4869, 0.9995, 0.9628], ["Ga", 0.7446, 0.6445, 0.772], ["O", 0.9996, 0.177, 0.9198], ["Ga", 0.4932, 0.337, 0.938], ["O", 0.0146, 0.2254, 0.8196], ["O", 0.1047, 0.661, 0.8676], ["O", 0.4788, 0.1675, 0.9187], ["O", 0.0454, 0.49, 0.7998], ["O", 0.0471, 0.7151, 0.8186], ["O", 0.3578, 0.6729, 0.9627], ["Ga", 0.2009, 0.025, 0.7249], ["O", 0.3139, 0.3451, 0.915], ["Ga", 0.9757, 0.7308, 0.8571], ["O", 0.9163, 0.6429, 0.7666], ["O", 0.8629, 0.0759, 0.8671], ["O", 0.7969, 0.4703, 0.6977], ["O", 0.3476, 0.72, 0.7579], ["O", 0.3194, 0.4874, 0.6989], ["O", 0.7908, 0.8238, 0.7552], ["O", 0.3137, 0.6451, 0.6483], ["O", 0.6812, 0.062, 0.8246], ["Ga", 0.7269, 0.9294, 0.8435], ["O", 0.1794, 0.336, 0.6501], ["O", 0.6565, 0.011, 0.9182], ["O", 0.0036, 0.4957, 0.6511], ["O", 0.9353, 0.1674, 0.7592], ["O", 0.4909, 0.6644, 0.9128], ["Ga", 0.3384, 0.5161, 0.9368], ["O", 0.6425, 0.3176, 0.9629], ["O", 0.7953, 0.6133, 0.8734], ["O", 0.1517, 0.0153, 0.9182], ["O", 0.1645, 0.4991, 0.9161], ["Ga", 0.0105, 0.0373, 0.8888], ["O", 0.3639, 0.7523, 0.8199], ["Y", 0.5113, 0.7066, 0.6757], ["Ga", 0.1613, 0.6685, 0.9077], ["O", 0.6662, 0.8584, 0.9626], ["O", 0.0012, 0.3073, 0.6952], ["Ga", 0.8286, 0.8354, 0.7137], ["O", 0.161, 0.1701, 0.7051], ["O", 0.323, 0.1779, 0.9636], ["Y", 0.407, 0.5477, 0.7499], ["O", 0.9959, 0.6818, 0.9169], ["Ga", 0.3383, 0.0033, 0.6637], ["Ga", 0.8155, 0.5166, 0.9085], ["Ga", 0.319, 0.9954, 0.9343], ["O", 0.4649, 0.5565, 0.8007], ["O", 0.8293, 0.18, 0.6497], ["Ga", 0.8592, 0.216, 0.8424], ["O", 0.6049, 0.7496, 0.8563], ["O", 0.5046, 0.5061, 0.6484], ["O", 0.6798, 0.6709, 0.6976], ["O", 0.8445, 0.6928, 0.9632], ["Ga", 0.4994, 0.8324, 0.9336], ["O", 0.4714, 0.4776, 0.9632], ["O", 0.8179, 0.0024, 0.7047], ["Ga", 0.0495, 0.3301, 0.7859], ["O", 0.9991, 0.0133, 0.9649], ["O", 0.6324, 0.4888, 0.9154], ["Ga", 0.0736, 0.2528, 0.7279], ["Y", 0.9977, 0.6841, 0.6831], ["O", 0.1909, 0.3768, 0.7578], ["O", 0.4903, 0.9966, 0.6479], ["O", 0.3534, 0.1796, 0.7484], ["O", 0.6729, 0.8489, 0.6466], ["O", 0.7226, 0.3214, 0.7763], ["Ga", 0.0723, 0.8102, 0.7828], ["Ga", 0.4323, 0.6319, 0.8356], ["O", 0.3254, 0.1634, 0.6493], ["Ga", 0.4452, 0.8655, 0.785], ["Ga", 0.165, 0.6215, 0.8314], ["Ga", 0.3202, 0.3215, 0.6787], ["O", 0.4727, 0.2604, 0.813], ["O", 0.168, 0.3388, 0.9641], ["Ga", 0.6171, 0.6193, 0.888], ["O", 0.2493, 0.5084, 0.8513], ["O", 0.1629, 0.6428, 0.7019], ["Ga", 0.1651, 0.4964, 0.6765], ["O", 0.1658, 0.8647, 0.9628], ["O", 0.8244, 0.6486, 0.6489], ["Ga", 0.805, 0.9862, 0.7754], ["O", 0.4476, 0.033, 0.7938], ["O", 0.8314, 0.1749, 0.9626], ["O", 0.4931, 0.3523, 0.6946], ["O", 0.0129, 0.867, 0.7105], ["Ga", 0.6224, 0.1969, 0.8087], ["O", 0.6308, 0.9658, 0.7626], ["O", 0.1371, 0.0132, 0.7968], ["Ga", 0.9858, 0.8345, 0.9386], ["Ga", 0.8618, 0.487, 0.7987], ["Ga", 0.2992, 0.7986, 0.7245], ["Ga", 0.046, 0.0614, 0.8281], ["Ga", 0.8168, 0.0066, 0.9369], ["O", 0.6727, 0.3383, 0.6488], ["Ga", 0.9427, 0.1241, 0.673], ["O", 0.3136, 0.9693, 0.703], ["O", 0.7332, 0.5637, 0.8102], ["O", 0.7916, 0.3404, 0.8332], ["Ga", 0.2783, 0.369, 0.8734], ["Y", 0.5967, 0.3179, 0.7339], ["O", 0.8216, 0.3424, 0.9141], ["Ga", 0.6577, 0.5012, 0.6739], ["O", 0.9975, 0.4852, 0.9632], ["O", 0.2096, 0.8812, 0.7534], ["O", 0.167, 0.8414, 0.6484], ["O", 0.4764, 0.4716, 0.8592], ["Ga", 0.6513, 0.176, 0.9333], ["O", 0.0025, 0.9136, 0.8569], ["O", 0.1598, 0.1815, 0.8623], ["O", 0.3318, 0.8383, 0.9162], ["Ga", 0.6522, 0.0099, 0.7202], ["O", 0.9928, 0.0171, 0.6495], ["O", 0.8463, 0.9347, 0.8115], ["Ga", 0.1607, 0.1784, 0.9409]]}, "structure_after_r2scan": {"lattice_angstrom": [[9.228, 5.328, 0.0], [-9.228, 5.328, 0.0], [0.0, 0.0, 44.763]], "sites_fractional": [["Si", 0.0008, 0.4968, 0.6135], ["Si", 0.1645, 0.8316, 0.6117], ["Si", 0.9978, 0.0016, 0.6133], ["Si", 0.1714, 0.3321, 0.6126], ["Si", 0.33, 0.662, 0.6122], ["Si", 0.3321, 0.1656, 0.612], ["Si", 0.5021, 0.4999, 0.6117], ["Si", 0.6688, 0.8349, 0.6116], ["Si", 0.4998, 0.9971, 0.6118], ["Si", 0.667, 0.3311, 0.6119], ["Si", 0.8315, 0.6624, 0.613], ["Si", 0.8313, 0.1664, 0.6118], ["C", 0.1645, 0.6645, 0.5986], ["C", 0.3323, 0.9989, 0.5982], ["C", 0.1667, 0.1652, 0.5984], ["C", 0.3345, 0.4984, 0.598], ["C", 0.498, 0.83, 0.5982], ["C", 0.5, 0.3318, 0.5985], ["C", 0.6681, 0.6661, 0.5982], ["C", 0.834, 0.0022, 0.5979], ["C", 0.6661, 0.1652, 0.598], ["C", 0.8348, 0.4977, 0.5986], ["C", 0.9975, 0.8328, 0.5995], ["C", 0.0022, 0.332, 0.5993], ["Si", 0.1659, 0.666, 0.5562], ["Si", 0.333, 0.9998, 0.556], ["Si", 0.1665, 0.1664, 0.5561], ["Si", 0.3337, 0.4997, 0.5559], ["Si", 0.4992, 0.8324, 0.5561], ["Si", 0.4999, 0.333, 0.556], ["Si", 0.667, 0.6664, 0.5561], ["Si", 0.8336, 0.0007, 0.556], ["Si", 0.6666, 0.1663, 0.5559], ["Si", 0.834, 0.4997, 0.5563], ["Si", 0.9991, 0.8332, 0.5565], ["Si", 0.0006, 0.3332, 0.5564], ["C", 0.1667, 0.5, 0.542], ["C", 0.3333, 0.8333, 0.542], ["C", 0.1667, 1.0, 0.542], ["C", 0.3333, 0.3333, 0.542], ["C", 0.5, 0.6667, 0.542], ["C", 0.5, 0.1667, 0.542], ["C", 0.6667, 0.5, 0.542], ["C", 0.8333, 0.8333, 0.542], ["C", 0.6667, 1.0, 0.542], ["C", 0.8333, 0.3333, 0.542], ["C", 0.0, 0.6667, 0.542], ["C", 0.0, 0.1667, 0.542], ["Si", 0.1667, 0.5, 0.4997], ["Si", 0.3333, 0.8333, 0.4997], ["Si", 0.1667, 1.0, 0.4997], ["Si", 0.3333, 0.3333, 0.4997], ["Si", 0.5, 0.6667, 0.4997], ["Si", 0.5, 0.1667, 0.4997], ["Si", 0.6667, 0.5, 0.4997], ["Si", 0.8333, 0.8333, 0.4997], ["Si", 0.6667, 1.0, 0.4997], ["Si", 0.8333, 0.3333, 0.4997], ["Si", 0.0, 0.6667, 0.4997], ["Si", 0.0, 0.1667, 0.4997], ["C", 0.1667, 0.6667, 0.4856], ["C", 0.3333, 0.0, 0.4856], ["C", 0.1667, 0.1667, 0.4856], ["C", 0.3333, 0.5, 0.4856], ["C", 0.5, 0.8333, 0.4856], ["C", 0.5, 0.3333, 0.4856], ["C", 0.6667, 0.6667, 0.4856], ["C", 0.8333, 0.0, 0.4856], ["C", 0.6667, 0.1667, 0.4856], ["C", 0.8333, 0.5, 0.4856], ["C", 0.0, 0.8333, 0.4856], ["C", 0.0, 0.3333, 0.4856], ["Si", 0.1667, 0.6667, 0.4434], ["Si", 0.3333, 0.0, 0.4434], ["Si", 0.1667, 0.1667, 0.4434], ["Si", 0.3333, 0.5, 0.4434], ["Si", 0.5, 0.8333, 0.4434], ["Si", 0.5, 0.3333, 0.4434], ["Si", 0.6667, 0.6667, 0.4434], ["Si", 0.8333, 0.0, 0.4434], ["Si", 0.6667, 0.1667, 0.4434], ["Si", 0.8333, 0.5, 0.4434], ["Si", 0.0, 0.8333, 0.4434], ["Si", 0.0, 0.3333, 0.4434], ["C", 1.0, 0.5, 0.4295], ["C", 0.1667, 0.8333, 0.4295], ["C", 0.0, 0.0, 0.4295], ["C", 0.1667, 0.3333, 0.4295], ["C", 0.3333, 0.6667, 0.4295], ["C", 0.3333, 0.1667, 0.4295], ["C", 0.5, 0.5, 0.4295], ["C", 0.6667, 0.8333, 0.4295], ["C", 0.5, 1.0, 0.4295], ["C", 0.6667, 0.3333, 0.4295], ["C", 0.8333, 0.6667, 0.4295], ["C", 0.8333, 0.1667, 0.4295], ["Si", 1.0, 0.5, 0.3872], ["Si", 0.1667, 0.8333, 0.3872], ["Si", 0.0, 0.0, 0.3872], ["Si", 0.1667, 0.3333, 0.3872], ["Si", 0.3333, 0.6667, 0.3872], ["Si", 0.3333, 0.1667, 0.3872], ["Si", 0.5, 0.5, 0.3872], ["Si", 0.6667, 0.8333, 0.3872], ["Si", 0.5, 1.0, 0.3872], ["Si", 0.6667, 0.3333, 0.3872], ["Si", 0.8333, 0.6667, 0.3872], ["Si", 0.8333, 0.1667, 0.3872], ["C", 0.1667, 0.6667, 0.3731], ["C", 0.3333, 0.0, 0.3731], ["C", 0.1667, 0.1667, 0.3731], ["C", 0.3333, 0.5, 0.3731], ["C", 0.5, 0.8333, 0.3731], ["C", 0.5, 0.3333, 0.3731], ["C", 0.6667, 0.6667, 0.3731], ["C", 0.8333, 0.0, 0.3731], ["C", 0.6667, 0.1667, 0.3731], ["C", 0.8333, 0.5, 0.3731], ["C", 0.0, 0.8333, 0.3731], ["C", 0.0, 0.3333, 0.3731], ["H", 0.1667, 0.6667, 0.3492], ["H", 0.3333, 0.0, 0.3492], ["H", 0.1667, 0.1667, 0.3492], ["H", 0.3333, 0.5, 0.3492], ["H", 0.5, 0.8333, 0.3492], ["H", 0.5, 0.3333, 0.3492], ["H", 0.6667, 0.6667, 0.3492], ["H", 0.8333, 0.0, 0.3492], ["H", 0.6667, 0.1667, 0.3492], ["H", 0.8333, 0.5, 0.3492], ["H", 0.0, 0.8333, 0.3492], ["H", 0.0, 0.3333, 0.3492], ["Si", 0.9996, 0.4981, 0.9987], ["Si", 0.1667, 0.8375, 0.9995], ["Si", 0.999, 0.0008, 0.0017], ["Si", 0.1659, 0.3345, 0.0012], ["Si", 0.337, 0.6681, 0.9993], ["Si", 0.3322, 0.1684, 0.0011], ["Si", 0.4965, 0.4973, 0.9997], ["Si", 0.6662, 0.8356, 0.9993], ["Si", 0.4982, 1.0, 0.9998], ["Si", 0.6651, 0.3318, 0.9997], ["Si", 0.835, 0.6697, 0.9988], ["Si", 0.8336, 0.1682, 0.0002], ["C", 0.1678, 0.6686, 0.0121], ["C", 0.3335, 0.002, 0.014], ["C", 0.1663, 0.1679, 0.0147], ["C", 0.3326, 0.5009, 0.0142], ["C", 0.5, 0.8347, 0.0138], ["C", 0.5, 0.3337, 0.0142], ["C", 0.6648, 0.6666, 0.0126], ["C", 0.8323, 0.0009, 0.0141], ["C", 0.6663, 0.1662, 0.0136], ["C", 0.8328, 0.5003, 0.0128], ["C", 0.0004, 0.8346, 0.0145], ["C", 0.9994, 0.3331, 0.0144], ["Si", 0.1668, 0.667, 0.0553], ["Si", 0.3333, 0.0002, 0.0562], ["Si", 0.1666, 0.1668, 0.0566], ["Si", 0.3332, 0.5004, 0.0562], ["Si", 0.4999, 0.8334, 0.056], ["Si", 0.5003, 0.3335, 0.0562], ["Si", 0.6661, 0.6664, 0.0555], ["Si", 0.8328, 1.0, 0.0563], ["Si", 0.6667, 0.1665, 0.056], ["Si", 0.8332, 0.5, 0.0555], ["Si", 0.0001, 0.8332, 0.0563], ["Si", 0.9996, 0.3331, 0.0563], ["C", 0.1667, 0.5, 0.0702], ["C", 0.3333, 0.8333, 0.0702], ["C", 0.1667, 1.0, 0.0702], ["C", 0.3333, 0.3333, 0.0702], ["C", 0.5, 0.6667, 0.0702], ["C", 0.5, 0.1667, 0.0702], ["C", 0.6667, 0.5, 0.0702], ["C", 0.8333, 0.8333, 0.0702], ["C", 0.6667, 1.0, 0.0702], ["C", 0.8333, 0.3333, 0.0702], ["C", 0.0, 0.6667, 0.0702], ["C", 0.0, 0.1667, 0.0702], ["Si", 0.1667, 0.5, 0.1125], ["Si", 0.3333, 0.8333, 0.1125], ["Si", 0.1667, 1.0, 0.1125], ["Si", 0.3333, 0.3333, 0.1125], ["Si", 0.5, 0.6667, 0.1125], ["Si", 0.5, 0.1667, 0.1125], ["Si", 0.6667, 0.5, 0.1125], ["Si", 0.8333, 0.8333, 0.1125], ["Si", 0.6667, 1.0, 0.1125], ["Si", 0.8333, 0.3333, 0.1125], ["Si", 0.0, 0.6667, 0.1125], ["Si", 0.0, 0.1667, 0.1125], ["C", 0.1667, 0.6667, 0.1266], ["C", 0.3333, 0.0, 0.1266], ["C", 0.1667, 0.1667, 0.1266], ["C", 0.3333, 0.5, 0.1266], ["C", 0.5, 0.8333, 0.1266], ["C", 0.5, 0.3333, 0.1266], ["C", 0.6667, 0.6667, 0.1266], ["C", 0.8333, 0.0, 0.1266], ["C", 0.6667, 0.1667, 0.1266], ["C", 0.8333, 0.5, 0.1266], ["C", 0.0, 0.8333, 0.1266], ["C", 0.0, 0.3333, 0.1266], ["Si", 0.1667, 0.6667, 0.1688], ["Si", 0.3333, 0.0, 0.1688], ["Si", 0.1667, 0.1667, 0.1688], ["Si", 0.3333, 0.5, 0.1688], ["Si", 0.5, 0.8333, 0.1688], ["Si", 0.5, 0.3333, 0.1688], ["Si", 0.6667, 0.6667, 0.1688], ["Si", 0.8333, 0.0, 0.1688], ["Si", 0.6667, 0.1667, 0.1688], ["Si", 0.8333, 0.5, 0.1688], ["Si", 0.0, 0.8333, 0.1688], ["Si", 0.0, 0.3333, 0.1688], ["C", 1.0, 0.5, 0.1827], ["C", 0.1667, 0.8333, 0.1827], ["C", 0.0, 0.0, 0.1827], ["C", 0.1667, 0.3333, 0.1827], ["C", 0.3333, 0.6667, 0.1827], ["C", 0.3333, 0.1667, 0.1827], ["C", 0.5, 0.5, 0.1827], ["C", 0.6667, 0.8333, 0.1827], ["C", 0.5, 1.0, 0.1827], ["C", 0.6667, 0.3333, 0.1827], ["C", 0.8333, 0.6667, 0.1827], ["C", 0.8333, 0.1667, 0.1827], ["Si", 1.0, 0.5, 0.225], ["Si", 0.1667, 0.8333, 0.225], ["Si", 0.0, 0.0, 0.225], ["Si", 0.1667, 0.3333, 0.225], ["Si", 0.3333, 0.6667, 0.225], ["Si", 0.3333, 0.1667, 0.225], ["Si", 0.5, 0.5, 0.225], ["Si", 0.6667, 0.8333, 0.225], ["Si", 0.5, 1.0, 0.225], ["Si", 0.6667, 0.3333, 0.225], ["Si", 0.8333, 0.6667, 0.225], ["Si", 0.8333, 0.1667, 0.225], ["C", 0.1667, 0.6667, 0.2391], ["C", 0.3333, 0.0, 0.2391], ["C", 0.1667, 0.1667, 0.2391], ["C", 0.3333, 0.5, 0.2391], ["C", 0.5, 0.8333, 0.2391], ["C", 0.5, 0.3333, 0.2391], ["C", 0.6667, 0.6667, 0.2391], ["C", 0.8333, 0.0, 0.2391], ["C", 0.6667, 0.1667, 0.2391], ["C", 0.8333, 0.5, 0.2391], ["C", 0.0, 0.8333, 0.2391], ["C", 0.0, 0.3333, 0.2391], ["H", 0.1667, 0.6667, 0.263], ["H", 0.3333, 0.0, 0.263], ["H", 0.1667, 0.1667, 0.263], ["H", 0.3333, 0.5, 0.263], ["H", 0.5, 0.8333, 0.263], ["H", 0.5, 0.3333, 0.263], ["H", 0.6667, 0.6667, 0.263], ["H", 0.8333, 0.0, 0.263], ["H", 0.6667, 0.1667, 0.263], ["H", 0.8333, 0.5, 0.263], ["H", 0.0, 0.8333, 0.263], ["H", 0.0, 0.3333, 0.263], ["Ga", 0.5522, 0.4365, 0.8218], ["Ga", 0.3464, 0.1021, 0.7886], ["O", 0.8677, 0.8752, 0.914], ["O", 0.683, 0.1711, 0.7077], ["Ga", 0.9942, 0.344, 0.9364], ["Ga", 0.7887, 0.2988, 0.6762], ["O", 0.4904, 0.8356, 0.7082], ["O", 0.6006, 0.491, 0.753], ["O", 0.4893, 0.9961, 0.9629], ["Ga", 0.755, 0.6292, 0.7729], ["O", 0.0033, 0.1685, 0.9194], ["Ga", 0.4972, 0.3297, 0.9387], ["O", 0.0268, 0.2081, 0.8194], ["O", 0.1116, 0.6438, 0.8683], ["O", 0.4838, 0.161, 0.9188], ["O", 0.0544, 0.4718, 0.8005], ["O", 0.0582, 0.6997, 0.8193], ["O", 0.3627, 0.6684, 0.9625], ["Ga", 0.2086, 0.0118, 0.7259], ["O", 0.3182, 0.336, 0.9152], ["Ga", 0.9835, 0.7141, 0.858], ["O", 0.9261, 0.6268, 0.7673], ["O", 0.8697, 0.059, 0.8669], ["O", 0.8007, 0.4598, 0.6976], ["O", 0.3588, 0.7031, 0.7576], ["O", 0.3239, 0.475, 0.6989], ["O", 0.7936, 0.806, 0.7558], ["O", 0.318, 0.6419, 0.6487], ["O", 0.6955, 0.0458, 0.8232], ["Ga", 0.7367, 0.912, 0.843], ["O", 0.185, 0.3342, 0.6499], ["O", 0.6613, 0.004, 0.9184], ["O", 0.0059, 0.4893, 0.6512], ["O", 0.9492, 0.1512, 0.7593], ["O", 0.4954, 0.6564, 0.9126], ["Ga", 0.3424, 0.5092, 0.9371], ["O", 0.6449, 0.3125, 0.963], ["O", 0.8004, 0.5977, 0.8733], ["O", 0.1553, 0.0076, 0.9184], ["O", 0.169, 0.491, 0.9167], ["Ga", 0.0159, 0.0232, 0.8892], ["O", 0.3718, 0.7347, 0.8197], ["Y", 0.5139, 0.6963, 0.6758], ["Ga", 0.1667, 0.6603, 0.9088], ["O", 0.6693, 0.8544, 0.9627], ["O", 0.008, 0.2899, 0.6955], ["Ga", 0.8317, 0.821, 0.7144], ["O", 0.1766, 0.1589, 0.7061], ["O", 0.3253, 0.1731, 0.9635], ["Y", 0.4207, 0.5334, 0.7493], ["O", 0.0012, 0.6762, 0.9163], ["Ga", 0.3388, 0.9971, 0.664], ["Ga", 0.8203, 0.5067, 0.9092], ["Ga", 0.3255, 0.9891, 0.935], ["O", 0.4752, 0.5382, 0.8011], ["O", 0.8272, 0.1741, 0.6497], ["Ga", 0.8715, 0.1992, 0.8418], ["O", 0.613, 0.7338, 0.8561], ["O", 0.5071, 0.4989, 0.6488], ["O", 0.6788, 0.6577, 0.6988], ["O", 0.8484, 0.6872, 0.9632], ["Ga", 0.5048, 0.8252, 0.9339], ["O", 0.4725, 0.4715, 0.9632], ["O", 0.817, 0.9856, 0.7047], ["Ga", 0.0628, 0.3149, 0.7859], ["O", 0.9997, 0.0085, 0.9647], ["O", 0.638, 0.4815, 0.916], ["Ga", 0.0865, 0.241, 0.7276], ["Y", 0.0036, 0.6741, 0.6831], ["O", 0.2028, 0.3656, 0.7575], ["O", 0.4936, 0.9979, 0.648], ["O", 0.3625, 0.1618, 0.7499], ["O", 0.6742, 0.8431, 0.6472], ["O", 0.7328, 0.3046, 0.7763], ["Ga", 0.0837, 0.7924, 0.7834], ["Ga", 0.4397, 0.6141, 0.8356], ["O", 0.3271, 0.1589, 0.6496], ["Ga", 0.4536, 0.848, 0.7849], ["Ga", 0.1731, 0.6046, 0.8323], ["Ga", 0.3258, 0.3105, 0.6785], ["O", 0.4861, 0.2448, 0.8142], ["O", 0.1673, 0.3324, 0.9639], ["Ga", 0.6232, 0.6098, 0.8888], ["O", 0.2564, 0.4908, 0.8513], ["O", 0.1653, 0.627, 0.7021], ["Ga", 0.1691, 0.4837, 0.6759], ["O", 0.1688, 0.8603, 0.9628], ["O", 0.8279, 0.6444, 0.6497], ["Ga", 0.8141, 0.9726, 0.7755], ["O", 0.4594, 0.0169, 0.7936], ["O", 0.8346, 0.171, 0.9625], ["O", 0.4986, 0.3431, 0.6955], ["O", 0.0169, 0.8545, 0.712], ["Ga", 0.6341, 0.1801, 0.8087], ["O", 0.64, 0.9524, 0.7624], ["O", 0.1496, 0.995, 0.7979], ["Ga", 0.9908, 0.8271, 0.9391], ["Ga", 0.8713, 0.4688, 0.7989], ["Ga", 0.3031, 0.7813, 0.7248], ["Ga", 0.0562, 0.0429, 0.8285], ["Ga", 0.8224, 0.9998, 0.9372], ["O", 0.671, 0.3331, 0.6486], ["Ga", 0.9317, 0.1092, 0.673], ["O", 0.3164, 0.9556, 0.703], ["O", 0.7439, 0.5461, 0.8108], ["O", 0.8023, 0.3222, 0.8333], ["Ga", 0.2862, 0.3526, 0.8737], ["Y", 0.6028, 0.3027, 0.7342], ["O", 0.8265, 0.3343, 0.9146], ["Ga", 0.6606, 0.4929, 0.6742], ["O", 0.0007, 0.4824, 0.963], ["O", 0.2181, 0.8617, 0.7536], ["O", 0.1683, 0.8365, 0.6487], ["O", 0.4836, 0.4567, 0.8598], ["Ga", 0.6562, 0.1691, 0.9339], ["O", 0.0078, 0.8963, 0.8575], ["O", 0.1677, 0.1652, 0.8625], ["O", 0.3365, 0.8313, 0.9165], ["Ga", 0.6556, 0.9972, 0.7204], ["O", 0.9953, 0.0148, 0.6497], ["O", 0.8564, 0.9177, 0.8112], ["Ga", 0.1631, 0.1712, 0.9412]]}, "definitions": "The barrier for holes is the channel's valence edge less the insulator's, and that for electrons is the insulator's conduction edge less the channel's. By our own rule, the glass's valence edge passes over one filled level for every 20 anions, which in oxides usually puts it 0.2 to 0.7 eV under the highest, and with nitrogen can put it further. Its conduction edge passes over up to as many empty levels that are spread over fewer than ten atoms.", "notes_on_the_results": {"known_limit": "Against 12 measured cases on GaN and SiC, ten of this method's conduction edges were within about 0.8 eV, as often high as low. MgO's was about 3 eV too low, and that of an oxide of Al and Ti 1.5 eV too high. So a change in the barrier for electrons between insulators was no better than predicting none. "}, "run_times": ["r²SCAN and HSE06 on the channel's crystal (8 atoms): 8 s on 16 vCPUs (Intel Xeon).", "melt, quench and vibrations of the glass with PET-MAD, 6 runs (120 atoms): 2,027 to 2,249 s each on 4 vCPUs (AMD EPYC).", "r²SCAN relaxation of the glass in the DFT code, 6 runs (120 atoms): 120 to 262 s each on 16 vCPUs (AMD EPYC).", "levels of the glass in the DFT code, once with HSE06 and twice with dielectric-dependent PBE0, 6 runs (120 atoms): 415 to 576 s each on 16 vCPUs (AMD EPYC, Intel Xeon).", "melt and quench of the insulator on the channel with PET-MAD, 10 runs (290 atoms): 598 to 3,081 s each on 16 vCPUs (AMD EPYC, Intel Xeon).", "r²SCAN relaxation of the stack in the DFT code, 10 runs (386 atoms): 175 to 486 s each on 16 vCPUs (AMD EPYC, Intel Xeon)."]}